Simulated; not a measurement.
{"formula": "Gd4O4(BO3)Cl", "space_group": "P2_1/c", "property": "orbital make-up of the electronic states", "method": {"name": "r²SCAN, with Löwdin's projections of the states", "program": "our DFT code", "known_error": "In our tests on 61 crystals, our DFT code and VASP agreed within 0.05 eV on a centre and 1 point on a share nine times in ten, but another choice of orbitals often changes a share by 10 to 60% of itself, and typically moves a centre by 0.1 eV, or by 0.3 for an early metal's d and 0.7 for a metal's p."}, "notes": ["Our DFT code projects the states on free atoms' orbitals, made orthogonal by Löwdin's method, and our own script averages over energy, so counts and shares are approximate.", "A shell's centre is the mean energy of the middle 80% of its filled states, over all its element's atoms, and its marks are the means around their 10% and 90% points. Its count includes its share of the bonds, so a formally empty shell has one too.", "What a shell has below the lowest energy that is counted, as in the 2s bands of N, O and F, is left out, so its count can be short.", "r²SCAN puts Gd's filled 4f states about 3 eV too high, and its empty ones too low.", "Energies are from the valence-band top, and states are counted down to −12 eV. A shell may have gaps between its marks, so its centre is a mean and needn't be a level. Weight in a distant band can pull a mark far out, and the centre too.", "The shares of the highest filled and the lowest empty state are means over any states that are degenerate with them. Those within 0.3 eV can differ, since a flatter band nearby can outweigh that state.", "The rest of the states lies in shells that aren't named, such as most elements' outer s, or in no orbital, as between the atoms. Most metals' empty p shells aren't projected on, so their neighbours' counts and shares take in part of that weight.", "The d shell of Gd is wide enough to take in part of the neighbours' states, so its weight in the filled states can be too high.", "These states are calculated without spin–orbit coupling, which would split Gd 4f.", "The remaining notes are on the crystal's structure and ground state.", "The gap in r²SCAN is typically 20 to 30% too narrow, by our tests.", "r²SCAN can choose the wrong magnetic order, or give one to a crystal that really has none."], "structure": {"cell": {"a": 8.747, "b": 8.135, "c": 12.479, "beta": 121.14}, "sites": [["Gd", "4e", 0.0745, 0.1376, 0.4212], ["Gd", "4e", 0.0807, 0.6176, 0.4122], ["Gd", "4e", 0.3002, 0.1262, 0.7811], ["Gd", "4e", 0.3187, 0.6143, 0.7807], ["B", "4e", 0.3679, 0.1302, 0.0867], ["O", "4e", 0.0403, 0.1224, 0.5969], ["O", "4e", 0.0694, 0.6225, 0.5922], ["O", "4e", 0.1769, 0.1169, 0.2811], ["O", "4e", 0.1924, 0.6369, 0.2757], ["O", "4e", 0.2785, 0.1144, 0.9585], ["O", "4e", 0.3847, 0.2155, 0.6359], ["O", "4e", 0.4283, 0.5059, 0.6615], ["Cl", "4e", 0.3836, 0.6441, 0.0348]], "relaxed_in": "r²SCAN", "starting_structure": "a calculated one from the Materials Project"}, "values": {"filled_shells": {"Gd 5d": {"electrons_per_atom": 1.2, "centre_eV": -2.27, "lower_mark_eV": -4.2, "upper_mark_eV": -0.9}, "Gd 4f": {"electrons_per_atom": 7.1, "centre_eV": -2.19, "lower_mark_eV": -2.6, "upper_mark_eV": -1.5}, "B 2p": {"electrons_per_atom": 1.0, "centre_eV": -4.62, "lower_mark_eV": -5.1, "upper_mark_eV": -3.5}, "O 2p": {"electrons_per_atom": 4.9, "centre_eV": -1.94, "lower_mark_eV": -4.7, "upper_mark_eV": -0.4}, "Cl 3p": {"electrons_per_atom": 5.5, "centre_eV": -2.24, "lower_mark_eV": -3.2, "upper_mark_eV": -0.9}}, "shares_within_0.3_eV_of_the_valence_band_top_percent": {"O 2p": 85, "Gd 4f": 8, "Gd 5d": 3, "Cl 3p": 2, "the rest": 2}, "shares_within_0.3_eV_of_the_conduction_band_bottom_percent": {"Gd 4f": 87, "Gd 5d": 8, "O 2p": 2, "B 2p": 1, "the rest": 2}, "shares_of_the_highest_filled_state_percent": {"O 2p": 82, "Gd 4f": 11, "Cl 3p": 4, "Gd 5d": 3, "the rest": 2}, "shares_of_the_lowest_empty_state_percent": {"Gd 4f": 67, "Gd 5d": 25, "O 2p": 5, "B 2p": 1, "the rest": 3}}, "ground_state": {"method": "r²SCAN", "program": "our DFT code", "energy_above_hull_meV_per_atom": 0, "magnetic_order": "antiferromagnetic"}, "run_times": {"this_property": ["Our DFT code, r²SCAN single point with density of states (52 atoms, 3×3×3 k-mesh, 294-point k-mesh for the density of states, spin-polarised): 16 min on 16 vCPUs (AMD EPYC)."]}}